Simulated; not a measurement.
{"formula": "RbLiSrI4", "space_group": "P2_1/m", "property": "Bader charges", "method": {"name": "r²SCAN+rVV10, with Bader's analysis of the density", "program": "our DFT code", "known_error": "In our tests on over 100 crystals, our DFT code's and VASP's mean charges of an element differed by 0.01 e in the median, and by about 0.3 e at most, in perchlorates, where our DFT code's match a calculation with all the electrons."}, "notes": ["A Bader charge is not an oxidation state: in a salt it's usually smaller, and in an alloy it also counts how the atoms share the space.", "Our own script averages the atoms' charges, and gives any maximum of the density on a bond between two like atoms of a non-metal or metalloid to those atoms.", "The values leave out spin–orbit coupling.", "The remaining notes are on the crystal's structure and ground state.", "The gap of a halide in r²SCAN+rVV10 is typically 25 to 35% too narrow, by our tests.", "With spin–orbit coupling a gap in r²SCAN+rVV10 is usually too narrow, so it needn't be nearer the real one than the gap without."], "structure": {"cell": {"a": 7.584, "b": 7.934, "c": 9.787, "beta": 108.97}, "sites": [["Rb", "2e", 0.2327, 0.25, 0.0552], ["Li", "2e", 0.7715, 0.25, 0.6847], ["Sr", "2e", 0.2294, 0.25, 0.5569], ["I", "2e", 0.5564, 0.25, 0.4076], ["I", "2e", 0.5774, 0.25, 0.8685], ["I", "4f", 0.0183, 0.507, 0.725]], "relaxed_in": "r²SCAN+rVV10", "starting_structure": "a calculated one from the Alexandria database"}, "values": {"mean_charges_e": {"Rb": 0.85, "Li": 0.88, "Sr": 1.57, "I": -0.82}, "mean_basin_volumes_Å3": {"Rb": 30.9, "Li": 3.8, "Sr": 21.3, "I": 55.5}}, "ground_state": {"method": "r²SCAN+rVV10", "program": "our DFT code", "energy_above_hull_meV_per_atom": 29, "magnetic_order": "none"}, "run_times": {"this_property": ["Our DFT code, r²SCAN+rVV10 single point with Bader charges (14 atoms, 72 k-points): 26 s on 16 vCPUs (Intel Xeon)."]}}